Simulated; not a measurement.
{"formula": "AgCdAlTe3", "space_group": "Cm", "property": "point defect", "of": {"defect": "Si on Al's site"}, "method": {"name": "HSE06 supercell at one k-point, with the atoms held where r²SCAN+rVV10 left them after a search in PBEsol, and corrected for its size", "program": "VASP 6.6.1, with our DFT code for the band gap and the permittivities, and pydefect 0.10.1 for the correction"}, "notes": ["Charges from +1 to −1 were calculated, in a supercell of 48 atoms whose images lie 10.9 Å apart. There, at one mean-value k-point, away from Γ, VASP relaxed eleven defect structures with PBEsol, and then, with r²SCAN+rVV10, the best at each charge that the defect held. A relaxation stops, often at its first step in the second functional, once it is predicted to gain under 4 meV more in the first or 8 meV in the second, and that gain is counted. One that runs out of steps may have up to 50 meV left. The size correction (after Kumagai and Oba) uses a static permittivity of 9.8 to 10.3 by axis.", "Only the nearest neighbours are listed, so longer bonds may be left out.", "The remaining notes are on the crystal's structure and ground state.", "r²SCAN+rVV10 puts Cu's and Ag's filled d levels too high, so such a compound's gap is typically 0.6 to 1.1 eV too narrow, and can close."], "values": {"host_band_gap_eV": 1.32, "stable_charges": [1, 0, -1], "transition_levels": [{"charges": "+1/0", "above_valence_band_eV": 0.86, "below_conduction_band_eV": 0.46}, {"charges": "0/-1", "above_valence_band_eV": 1.14, "below_conduction_band_eV": 0.19}]}, "structure": {"cell": {"a": 14.828, "b": 4.427, "c": 6.434, "beta": 115.74}, "sites": [["Ag", "2a", 0, 0, 0], ["Cd", "2a", 0.3283, 0, 0.3257], ["Al", "2a", 0.6595, 0, 0.6421], ["Te", "2a", 0.1602, 0, 0.8833], ["Te", "2a", 0.5014, 0, 0.2558], ["Te", "2a", 0.8242, 0, 0.5899]], "relaxed_in": "r²SCAN+rVV10", "starting_structure": "a calculated one, made by putting other elements into a structure from the Materials Project or the Crystallography Open Database and relaxing it with the learned potential PET-OMat"}, "ground_state": {"method": "r²SCAN+rVV10", "program": "our DFT code", "energy_above_hull_meV_per_atom": 20, "magnetic_order": "none"}, "notes_on_the_results": {"notes": ["VASP then ran HSE06 on three of the defect's structures and on the perfect cell, with the atoms held. Those are the states that were stable in r²SCAN or might become so, and the hybrid hasn't tested any other charge. The valence-band top is the perfect cell's highest level, moved by r²SCAN's step from its k-point to the true top, and the gap of 1.3 eV is HSE06's by our DFT code. These values leave out spin–orbit coupling, which narrows the ground state's gap by 0.07 eV.", "As the Fermi level rises through the gap, the defect's charge goes from +1 to 0, then −1. (+1/0) lies 0.86 eV above the valence-band top and 0.46 eV below the conduction-band bottom. (0/−1) lies 1.14 eV above the valence-band top and 0.19 eV below the conduction-band bottom.", "Counting from the valence-band top, the study from r²SCAN+rVV10's energies, in the same gap, has (+1/0) at 0.78 eV; (0/−1) at 1.13 eV.", "At a charge of +1, it has 4 Te at 2.51 to 2.63 Å, where Al had 4 Te at 2.57 to 2.70 Å. At a charge of 0, with one unpaired electron and 66% of the atoms' spin on one Si and two Te, it has 4 Te at 2.56 to 2.77 Å, where Al had 4 Te at 2.57 to 2.70 Å. At a charge of −1, it has 4 Te at 2.66 to 2.89 Å, where Al had 4 Te at 2.57 to 2.70 Å, and lies 0.4 Å off the site."], "on_the_method": {"known_error": "Twenty donors' levels were 0.13 eV from measured ones on average, but the eight deeper than 0.1 eV were 0.3 off and the worst 1.2."}}, "run_times": {"this_property": ["Our DFT code, r²SCAN single point, 2 runs (6 atoms): 5 s (48 k-points) and 29 s (192 k-points) on 4 vCPUs.", "Our DFT code, r²SCAN single point with band energies (6 atoms, 135 k-points, bands at 164 k-points): 17 s on 16 vCPUs (Intel Xeon).", "Our DFT code, r²SCAN single point with band energies (6 atoms, 135 k-points, bands at 21 k-points): 22 s on 4 vCPUs (Intel Xeon Platinum 8488C).", "Our DFT code, HSE06 single point with band energies (6 atoms, 72 k-points, bands at 2 k-points): 77 s on 16 vCPUs (AMD EPYC).", "Our DFT code, HSE06 single point (6 atoms, 72 k-points): 59 s on 16 vCPUs (AMD EPYC).", "Our DFT code, r²SCAN single point with band energies (6 atoms, 135 k-points, bands at 4 k-points): 14 s on 4 vCPUs (AMD EPYC).", "Our DFT code, r²SCAN DFPT Γ-point phonons, permittivity and Born charges with their ground state (6 atoms, 135 k-points, further k-points of its own for the field's response): 66 s on 16 vCPUs (AMD EPYC).", "pydefect, finite-size charge corrections, 17 runs: 2 to 4 s each on 4 vCPUs (AMD EPYC), summing to 47 s.", "Its runs, timed or not, include those on the perfect crystal, and the semilocal search for the defect's structures."]}}